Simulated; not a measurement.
{"formula": "Mg2Si2As3P", "space_group": "C2", "property": "infrared spectrum", "method": {"name": "r²SCAN, from the harmonic vibrations at Γ and the Born charges", "program": "dft", "known_error": "In our tests of r²SCAN on 200 measured infrared and Raman lines of 41 crystals, half of the frequencies were within 1.6% and nine in ten within 7%, soft ones worst, but no intensity was compared with a measurement."}, "notes": ["By symmetry, the optical modes are 10A + 11B, seen in both Raman and infrared spectra.", "The lines are at their harmonic, transverse frequencies. Stability away from Γ wasn't calculated. Only some are described one by one, mostly the strongest. Intensities are areas, averaged over directions and for a mole of the formula as it's written. A relative one has the largest as 100. Brackets give the direction of the field that is absorbed. Only the main shares of the kinetic energy are given. A line with no motion named may still stretch bonds.", "The remaining notes are on the crystal's structure and ground state.", "The gap in r²SCAN is typically 20 to 30% too narrow, by our tests."], "values": {"infrared_active_lines": 21, "strongest_line_cm-1": 452, "its_intensity_km_per_mol": 582, "total_intensity_km_per_mol": 2914, "highest_polar_longitudinal_frequency_cm-1": 475, "lines": [{"frequency_cm-1": 93, "symmetry": "A (∥ b)", "relative_intensity": 0, "raman_active": true, "kinetic_energy": "As 72%, Mg 19%"}, {"frequency_cm-1": 268, "symmetry": "B (⊥ b)", "relative_intensity": 45, "raman_active": true, "kinetic_energy": "Mg 65%, As 32%"}, {"frequency_cm-1": 285, "symmetry": "B (⊥ b)", "relative_intensity": 41, "raman_active": true, "kinetic_energy": "Mg 80%"}, {"frequency_cm-1": 292, "symmetry": "A (∥ b)", "relative_intensity": 27, "raman_active": true, "kinetic_energy": "Mg 80%, As 19%"}, {"frequency_cm-1": 323, "symmetry": "B (⊥ b)", "relative_intensity": 30, "raman_active": true, "kinetic_energy": "Mg 51%, P 44%"}, {"frequency_cm-1": 370, "symmetry": "B (⊥ b)", "relative_intensity": 75, "raman_active": true, "kinetic_energy": "Si 73%, As 24%", "motion": "stretches Si–As"}, {"frequency_cm-1": 392, "symmetry": "B (⊥ b)", "relative_intensity": 33, "raman_active": true, "kinetic_energy": "Si 83%", "motion": "stretches Si–As"}, {"frequency_cm-1": 393, "symmetry": "A (∥ b)", "relative_intensity": 31, "raman_active": true, "kinetic_energy": "Si 88%", "motion": "stretches Si–As"}, {"frequency_cm-1": 438, "symmetry": "A (∥ b)", "relative_intensity": 66, "raman_active": true, "kinetic_energy": "Si 62%, P 34%", "motion": "stretches Si–P"}, {"frequency_cm-1": 452, "symmetry": "B (⊥ b)", "relative_intensity": 100, "raman_active": true, "kinetic_energy": "Si 49%, P 49%", "motion": "stretches Si–P"}], "all_absorbing_lines_cm-1": [93, 94, 134, 140, 150, 158, 200, 224, 256, 268, 280, 285, 292, 322, 323, 370, 382, 392, 393, 438, 452], "their_relative_intensities": [0, 0, 0, 0, 0, 0, 1, 1, 0, 45, 22, 41, 27, 8, 30, 75, 20, 33, 31, 66, 100]}, "structure": {"cell": {"a": 12.021, "b": 5.885, "c": 5.848, "beta": 118.53}, "sites": [["Mg", "4c", 0.1212, 0, 0.8647], ["Si", "4c", 0.123, 0.4879, 0.3785], ["As", "2a", 0, 0.7033, 0], ["As", "4c", 0.2501, 0.741, 0.715], ["P", "2b", 0, 0.2852, 0.5]], "relaxed_in": "r²SCAN", "starting_structure": "a calculated one from the Open Quantum Materials Database"}, "ground_state": {"method": "r²SCAN", "program": "dft", "energy_above_hull_meV_per_atom": 2, "magnetic_order": "none"}, "notes_on_the_results": {"notes": ["The Born charges, as means over directions and each element's atoms, are 1.95 for Mg, 2.16 for Si, −1.97 for As and −2.31 for P."]}, "run_times": {"this_property": ["r²SCAN DFPT Γ-point phonons, permittivity and Born charges with their ground state (8 atoms, 75 k-points, 144-point k-mesh for the field's response in a reduced basis): 6.1 min on 16 vCPUs (Intel Xeon)."]}}